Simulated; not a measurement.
{"formula": "Ga2Al4O8(O2)", "space_group": "Pnnm", "property": "band gap under pressure", "method": {"name": "r²SCAN, from cells of slightly less and more volume with the shape and atoms relaxed, at 0 K", "program": "dft", "known_error": "In our tests of r²SCAN on nine mostly stiff crystals without moments, the gap's dE/d ln V was on average 1.0 eV from the measured one and its dE/dP 7 meV per GPa, though a soft crystal's error per GPa can be many times that."}, "notes": ["The remaining notes are on the crystal's structure and ground state.", "The gap in r²SCAN is typically 20 to 30% too narrow, by our tests."], "caution": "Some of these results are doubtful; see the notes after them.", "values": {"gap_slope_with_pressure_meV_per_GPa": 23.1, "gap_slope_with_log_volume_eV": -3.77, "least_direct_gap_slope_with_log_volume_eV": -3.84, "hydrostatic_bulk_modulus_GPa": 163}, "structure": {"cell": {"a": 7.838, "b": 8.345, "c": 5.875}, "sites": [["Ga", "4g", 0.1984, 0.2794, 0], ["Al", "4e", 0, 0, 0.2493], ["Al", "4g", 0.2073, 0.7004, 0], ["O", "4g", 0.006, 0.5869, 0], ["O", "4g", 0.1019, 0.8844, 0], ["O", "4g", 0.3821, 0.4057, 0], ["O", "8h", 0.1757, 0.1609, 0.2556]], "relaxed_in": "r²SCAN", "starting_structure": "a calculated one from the Alexandria database"}, "ground_state": {"method": "r²SCAN", "program": "dft", "energy_above_hull_meV_per_atom": 111, "band_gap_eV": 4.29, "magnetic_order": "none"}, "notes_on_the_results": {"notes": ["With 2% less and more volume (steps of 0.02 in ln V), and the shape and atoms relaxed, the pressure changes by +3.39 and −3.12 GPa, which is a bulk modulus of 163 GPa. Each 1% of volume changes a by 0.39%, b by 0.34% and c by 0.27%.", "The r²SCAN gap changes by +76 meV when squeezed and by −75 meV when stretched, so dE/d ln V is −3.77 eV and dE/dP is 23.1 meV per GPa.", "The least direct gap changes by +77 meV when squeezed and by −77 meV when stretched, so its dE/d ln V is −3.84 eV and its dE/dP is 23.6 meV per GPa.", "Its elastic constants didn't settle whether the structure is mechanically stable, and these results are for it with its symmetry kept."]}, "run_times": {"this_property": ["r²SCAN relaxation in a fixed cell, 6 runs (32 atoms, 120 k-points): from 19 s (2 steps) to 93 s (5 steps) on 16 vCPUs, summing to 3.9 min.", "r²SCAN single point with band energies, 3 runs (32 atoms, 24 k-points, bands at 29 k-points): 9 to 10 s each on 16 vCPUs (AMD EPYC), summing to 28 s.", "Together these used 69 vCPU-minutes."]}}